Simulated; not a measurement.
{"formula": "Cs2AgBiBr6", "space_group": "Fm-3m", "property": "the elastic constants, and the bulk, shear and Young's moduli, in HSE06", "method": {"name": "small strains in HSE06, starting from the crystal as relaxed in HSE06", "program": "dft", "run_in": "HSE06", "as_run": ["The DFT code strained the relaxed crystal in HSE06. Its stresses are corrected for a coarse k-mesh by runs of r²SCAN."], "in_general": "The crystal is relaxed in HSE06, with D3 dispersion if its ground state is in HSE06+D3 or has layers, chains or molecules, and strained slightly along each independent direction, in its magnetic order. Each cell's atoms are relaxed on a coarse k-mesh, and r²SCAN's change of stress on a fine one corrects for that, except in magnetic, correlated or nearly gapless insulators. The moduli are Hill's means at 0 K. The DFT code relaxes the crystal and each strained cell's atoms, and gives the stresses. Our own scripts combine them and fit the constants."}, "notes": ["The DFT code strained the relaxed crystal in HSE06. Its stresses are corrected for a coarse k-mesh by runs of r²SCAN."], "structure": {"cell": {"a": 11.413}, "sites": [["Cs", "8c", 0.25, 0.25, 0.25], ["Ag", "4a", 0, 0, 0], ["Bi", "4b", 0.5, 0.5, 0.5], ["Br", "24e", 0.2501, 0, 0]], "relaxed_in": "HSE06", "starting_structure": "a calculated one from the Materials Project"}, "values": {"bulk_modulus_in_HSE06_in_GPa": 21, "shear_modulus_in_HSE06_in_GPa": 8, "Young's_modulus_in_HSE06_in_GPa": 21}, "notes_on_the_results": {"notes": ["Elastic constants in GPa (atoms relaxed under strains of about 1%): C₁₁ = 33.5, C₁₂ = 15.1, C₄₄ = 7.0.", "A polycrystal, by Hill's mean: bulk modulus 21.2 GPa, shear modulus 7.8 GPa, Young's modulus 20.8 GPa, Poisson's ratio 0.34.", "Held at the hybrid's lattice and not its own, and with its atoms relaxed, r²SCAN gives a bulk modulus of 22.2 GPa and a shear modulus of 8.8 GPa."]}, "run_times": {"this_calculation": ["r²SCAN relaxation in a fixed cell for the elastic constants (10 atoms, 4×4×4 k-mesh, 3 steps): 56 s on 4 vCPUs (Intel Xeon).", "r²SCAN relaxation in a fixed cell for the elastic constants, 2 runs (10 atoms, 4×4×4 k-mesh): 18 s (4 steps) and 18 s (5 steps) on 16 vCPUs (Intel Xeon).", "HSE06 relaxation in a fixed cell for the elastic constants, 2 runs (10 atoms, 16 k-points): 46 s (3 steps) and 64 s (2 steps) on 16 vCPUs (Intel Xeon).", "r²SCAN single point for the elastic constants, 4 runs (10 atoms): from 12 s (16 k-points) to 24 s (4×4×4 k-mesh) on 4 vCPUs (Intel Xeon), summing to 63 s.", "Together these used 47 vCPU-minutes."]}}